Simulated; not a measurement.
{"formula": "Ca2Sb2S5", "space_group": "P2_1/c", "property": "point defect", "of": {"defect": "S vacancy", "site": ["S", "4e", 0.4998, 0.0111, 0.6534]}, "method": {"name": "HSE06 supercell at one k-point, with the atoms held where r²SCAN+rVV10 left them after a search in PBEsol, and corrected for its size", "program": "VASP 6.6.1, with our DFT code for the band gap and the permittivities, and pydefect 0.10.1 for the correction", "known_error": "Seven anion vacancies' levels were 0.5 eV from measured ones on average."}, "notes": ["Charges from +2 to 0 were calculated, in a supercell of 72 atoms whose images lie 11.4 Å apart. There, at one mean-value k-point, away from Γ, VASP relaxed nine defect structures with PBEsol, and then, with r²SCAN+rVV10, the best at each charge that the defect held. A relaxation stops, often at its first step in the second functional, once it is predicted to gain under 4 meV more in the first or 8 meV in the second, and that gain is counted. One that runs out of steps may have up to 50 meV left. The size correction (after Kumagai and Oba) uses a static permittivity of 12.1 to 19.0 by axis. Of three sites it is on the one that is lowest at a charge of +2, by 1.23 and 1.41 eV in PBEsol. Its other charges were started only there, and on another site its levels may differ. Of the five sites that S has, only three were calculated.", "The remaining notes are on the crystal's structure and ground state.", "The gap in r²SCAN+rVV10 is typically 20 to 30% too narrow, by our tests."], "caution": "Some of these results are doubtful; see the notes after them.", "values": {"host_band_gap_eV": 2.14, "stable_charges": [2, 0], "further_charges_may_be_stable": true, "transition_levels": [{"charges": "+2/0", "above_valence_band_eV": 0.87, "below_conduction_band_eV": 1.27}]}, "structure": {"cell": {"a": 15.04, "b": 5.689, "c": 11.33, "beta": 111.17}, "sites": [["Ca", "4e", 0.1059, 0.2211, 0.3068], ["Ca", "4e", 0.3342, 0.231, 0.1672], ["Sb", "4e", 0.124, 0.7421, 0.5721], ["Sb", "4e", 0.3846, 0.6596, 0.9467], ["S", "4e", 0.0976, 0.7225, 0.2754], ["S", "4e", 0.1209, 0.191, 0.0633], ["S", "4e", 0.2983, 0.7309, 0.1581], ["S", "4e", 0.3044, 0.2206, 0.4033], ["S", "4e", 0.4998, 0.0111, 0.6534]], "relaxed_in": "r²SCAN+rVV10", "starting_structure": "a measured one from the Crystallography Open Database"}, "ground_state": {"method": "r²SCAN+rVV10", "program": "our DFT code", "energy_above_hull_meV_per_atom": 1, "magnetic_order": "none"}, "notes_on_the_results": {"notes": ["VASP then ran HSE06 on three of the defect's structures and on the perfect cell, with the atoms held. Those are the states that were stable in r²SCAN or might become so, and the hybrid hasn't tested any other charge. The valence-band top is the perfect cell's highest level, moved by r²SCAN's step from its k-point to the true top, and the gap of 2.1 eV is HSE06's by our DFT code. These values leave out spin–orbit coupling, which narrows the ground state's gap by 0.05 eV.", "As the Fermi level rises through the gap, the defect's charge seems to go from +2 to 0. (+2/0) lies 0.87 eV above the valence-band top and 1.27 eV below the conduction-band bottom. It takes more than one electron at once (negative U), and there the charge +1 lies 0.34 eV higher. No negative state was found to be stable in the gap.", "Counting from the valence-band top, the study from r²SCAN+rVV10's energies, in the same gap, has (+2/0) at 0.76 eV.", "At a charge of +2, its 2 nearest Sb (at first 2.54 Å away) move about 0.45 Å outwards, and its 2 nearest Ca (at first 2.94 Å away) move about 0.2 Å outwards. At a charge of 0, its 2 nearest Sb (at first 2.54 Å away) move about 0.35 Å inwards, and its 2 nearest Ca (at first 2.94 Å away) move about 0.2 Å outwards.", "No run was made at a negative charge, since the search stops where PBEsol shows no level of the defect's own for more electrons, so such a state isn't ruled out.", "The study in r²SCAN has these doubts, which the hybrid hasn't tested. With the Fermi level at the conduction-band bottom, Sb on S's site and a distant vacancy of Sb together cost 1.2 eV less, so there this vacancy may turn into such a pair. A separate search, for the crystal's doping limits, found this defect lower, with a formation energy at the valence-band top of 5.19 eV at a charge of −2, though perhaps on another site. So a stable charge or a level may be missing or wrong here."]}, "run_times": {"this_property": ["Our DFT code, r²SCAN single point (36 atoms, 12 k-points): 28 s on 4 vCPUs (AMD EPYC).", "Our DFT code, r²SCAN single point (36 atoms, 48 k-points): 23 s on 16 vCPUs (AMD EPYC).", "Our DFT code, r²SCAN single point with band energies, 6 runs (36 atoms, 12 k-points): from 13 s (bands at 10 k-points) to 52 s (bands at 60 k-points) on 16 vCPUs (AMD EPYC), summing to 2.6 min.", "Our DFT code, HSE06 single point with band energies (36 atoms, 12 k-points, bands at 2 k-points): 3.6 min on 32 vCPUs (Intel Xeon).", "Our DFT code, r²SCAN single point with band energies (36 atoms, 30 k-points, bands at 4 k-points): 25 s on 16 vCPUs (Intel Xeon).", "Our DFT code, r²SCAN DFPT Γ-point phonons, permittivity and Born charges with their ground state (36 atoms, 18 k-points): 92 min on 16 vCPUs (Intel Xeon).", "pydefect, finite-size charge corrections, 10 runs: 2 s each on 4 vCPUs, summing to 20 s.", "Its runs, timed or not, include those on the perfect crystal, and the semilocal search for the defect's structures."]}}